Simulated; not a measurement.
{"formula": "U3O8", "space_group": "Cmcm", "property": "a calculation that gave no result", "of": {"calculation": "the phonons' Boltzmann equation", "settings": {"functional": "r2SCAN+U", "temperature": 300, "grain": 100}}, "method": {"name": "the phonons' Boltzmann equation, for the crystal as relaxed in r²SCAN+U (U = 1 eV on uranium)", "program": "dft"}, "notes": ["The remaining notes are on the crystal's structure and ground state.", "The ground state's moments on uranium are the spins alone, without the orbital moments that spin–orbit coupling brings. The real moments on uranium, and their order, may be quite different, or they may vanish.", "In our tests on UO₂, CeO₂ and CeF₃, the gap in r²SCAN+U was about 1 to 3 eV too narrow (against the measured gaps in Chen and Kaltsoyannis, J. Phys. Chem. C 126, 11426, 2022; Lukens et al., Chemical Science, 2023; and Itoh et al., Journal of Luminescence, 2009).", "With spin–orbit coupling a gap in r²SCAN+U is usually too narrow, so it needn't be nearer the real one than the gap without.", "r²SCAN+U can choose the wrong magnetic order, or give one to a crystal that really has none."], "caution": "The crystal's structure or ground state is in some doubt; see the notes after the results.", "structure": {"cell": {"a": 7.084, "b": 11.513, "c": 8.336}, "sites": [["U", "4c", 0, 0.0113, 0.25], ["U", "4c", 0, 0.3332, 0.25], ["U", "4c", 0, 0.6509, 0.25], ["O", "4a", 0, 0, 0], ["O", "4c", 0, 0.8308, 0.25], ["O", "8f", 0, 0.3486, 0.5216], ["O", "8g", 0.1818, 0.1896, 0.25], ["O", "8g", 0.1826, 0.4779, 0.25]], "relaxed_in": "r²SCAN+U (U = 1 eV on uranium)", "starting_structure": "a measured one from the Crystallography Open Database"}, "ground_state": {"method": "r²SCAN+U", "program": "dft", "energy_above_hull_meV_per_atom": 0, "magnetic_order": "antiferromagnetic"}, "notes_on_the_results": {"notes": ["The conductivity isn't settled, since in 4 of the 16 pairs of displaced supercells the electrons settled with other magnetic moments than the crystal's at rest.", "The remaining notes are on the crystal's structure and ground state.", "The ground state's band edges weren't searched for again with spin–orbit coupling, so its gap with that may be too wide."]}, "run_times": {"this_calculation": ["Drawing of randomly displaced supercells: 3 s on 4 vCPUs (AMD EPYC).", "r²SCAN+U single point, 29 runs (spin-polarised): from 18 min (220 atoms, 2 k-points) to 4.2 h (220 atoms, 6 k-points) on 32 vCPUs (Intel Xeon), summing to 24 h.", "r²SCAN+U single point, 7 runs (spin-polarised): from 14 min (132 atoms, 4 k-points) to 76 min (132 atoms, 6 k-points) on 16 vCPUs, summing to 4.1 h.", "Together these used 835 vCPU-hours."]}}